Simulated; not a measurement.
{"formula": "ZnIn4P4S", "space_group": "R3m", "property": "surface energy and band edges", "of": {"face": "(1 0 -1 1)", "terminations": ["half a plane of P, with In at 0.18 Å and S at 0.70 Å beneath it as cut", "half a plane of P, with Zn at 0.54 Å beneath it as cut"]}, "method": {"name": "r²SCAN+rVV10 on a slab", "program": "dft"}, "notes": ["The cut leaves half of one plane on each side, and a face that ends in a whole plane can have very different values.", "The cut breaks 7.3 In–P (2.52 to 2.56 Å) and 2.9 Zn–S (2.49 Å) bonds per nm², for the two new faces together.", "The slab's two sides differ, so its energy and stress are their means, and any pair of numbers is in the order of the terminations.", "The slab is bare and stoichiometric. A learned potential (PET-OMat) chose its cut."], "caution": "Some of these results are doubtful; see the notes after them.", "structure": {"cell": {"a": 4.113, "c": 50.026}, "sites": [["Zn", "3a", 0, 0, 0], ["In", "3a", 0, 0, 0.2001], ["In", "3a", 0, 0, 0.3966], ["In", "3a", 0, 0, 0.6015], ["In", "3a", 0, 0, 0.7983], ["P", "3a", 0, 0, 0.0461], ["P", "3a", 0, 0, 0.2513], ["P", "3a", 0, 0, 0.4478], ["P", "3a", 0, 0, 0.8495], ["S", "3a", 0, 0, 0.6516]], "relaxed_in": "r²SCAN+rVV10", "starting_structure": "a calculated one, made by putting other elements into a structure from the Materials Project or the Crystallography Open Database and relaxing it with the learned potential PET-OMat", "slab": {"atoms": 100, "thickness_A": 17.8, "surface_cell": {"a": 8.23, "b": 16.84, "gamma": 97.0}}}, "values": {"mean_surface_energy_J_per_m2": null, "ionisation_energy_eV": null, "electron_affinity_eV": null}, "ground_state": {"method": "r²SCAN+rVV10", "program": "dft", "energy_above_hull_meV_per_atom": 38, "magnetic_order": "none"}, "notes_on_the_results": {"notes": ["As cut, the slab has an electric field inside, from a polar cut or from charge that passes between its sides, and it wasn't relaxed. Another termination of this face needn't have one. Such a field tilts a slab's levels, and makes its energy depend on its thickness. So its figures are unreliable, and none is given as a value.", "The remaining notes are on the crystal's structure and ground state.", "At its size, the gap in r²SCAN+rVV10 is typically 20 to 40% too narrow, by our tests, and can be under half the real one."], "on_the_method": {"known_error": "None applies, since it gives no value."}}, "run_times": {"this_property": ["The learned potential PET-OMat, first guess at the structure, which DFT may not use (10 atoms): 7 s on 4 vCPUs (AMD EPYC).", "The learned potential PET-OMat, screening and relaxations of candidate slabs, 4 runs (at most 128 atoms): from 41 s (1 face) to 7.3 min (14 faces) on 16 vCPUs, summing to 12 min.", "r²SCAN+rVV10 relaxation in a fixed cell, 4 runs (cell with vacuum): from 44 s (50 atoms, 8 k-points, 4 steps) to 99 s (80 atoms, 8 k-points, 6 steps) on 16 vCPUs (AMD EPYC), summing to 4.7 min.", "r²SCAN+rVV10 single point, 24 runs: from 11 s (20 atoms, 80 k-points) to 8.3 min (100 atoms, 28 k-points, cell with vacuum) on 16 vCPUs (AMD EPYC), summing to 58 min.", "r²SCAN+rVV10 single point (10 atoms, 136 k-points): 27 s on 4 vCPUs (AMD EPYC).", "r²SCAN+rVV10 single point with band energies, 2 runs (80 atoms, cell with vacuum): 2.4 min (7 k-points, bands at 15 k-points) and 2.7 min (8 k-points, bands at 17 k-points) on 16 vCPUs (AMD EPYC).", "r²SCAN+rVV10 single point with band energies (10 atoms, 100 k-points, bands at 1 k-point): 11 s on 4 vCPUs (AMD EPYC).", "HSE06 single point, 3 runs: from 20 s (10 atoms, 100 k-points) to 2.7 min (50 atoms, 4 k-points, cell with vacuum) on 16 vCPUs (AMD EPYC), summing to 5.1 min.", "Together these used 23 vCPU-hours.", "These runs were for 8 cuts of its faces together."]}}